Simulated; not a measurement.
{"film": "amorphous In–Zn oxide (In:Zn = 1:2)", "defect": "one added H", "method": "Plane-wave PAW DFT in VASP 6.6.1, with the potentials In_d, Ga_d_GW, Zn, O and H, at 450 eV, in a periodic amorphous cell of about 72 metal atoms, made self-consistent at the one k-point (¼, ¼, ¼). Each run begins with a rough one in PBEsol, which in a charged cell gives a BRMIX warning, as it starts from neutral atoms. Every run is a single point at a structure that r²SCAN relaxed in our DFT code, in a cell that a learned potential had quenched. A defect's structure is a minimum from a search about one site. It needn't be the lowest there, nor its charge the stable one. The cell has one defect for about 100 O, and a uniform background cancels any charge. Its O are matched to the perfect film's by the least movement, which also names any vacant site, and a distance from the defect is from the nearest of that site and its H. r²SCAN and LAK are meta-GGAs, and HSE06 is a screened hybrid. A shift is a core electron's binding energy, as XPS sees it, less its element's mean in the perfect cell. An initial-state shift has no hole, and is that of the depth of r²SCAN's 1s level, for the metals too. A shift with the hole comes from the cost in total energy of taking an electron from one atom's O 1s, In 3d, Ga 2p or Zn 2p shell and out of the cell, while the valence electrons relax, without spin, and the atoms and the other core electrons are held. That cost less the 1s level's depth is set against its mean over eight O, or two atoms of that metal, drawn at random from the perfect cell, and the difference is added to the initial-state shift. A defect's cell is aligned with the perfect one on the levels of the half of the atoms that lie furthest from the defect. The atoms described are any hydroxyl's O, the nearest metal to any H on metal and, where electrons are trapped, the nearby metal or pair of metals whose spheres gain most s electrons in r²SCAN. Beside an H, those must also match the metals that hold the electrons in our DFT code. If that leaves no O or no metal, the most changed one is added, which is that within 4 Å whose 1s level the defect moves most, up or down. In, Ga and Zn count as bonded to O within 2.65, 2.35 and 2.5 Å, and to H within 2.45, 2.2 and 2.25, and H to O within 1.3.", "film's_making": "The film is modelled by 7 cubic, periodic and stoichiometric cells of 156 atoms, with no surface and no hydrogen of their own. A learned potential cooled each from a melt, at 10 K/ps from 1,900 to 700 K, at no pressure. 1 more of this film's cells was dropped for beginning to crystallise. r²SCAN relaxed the cells to zero pressure, though a cube keeps a shear stress of about 1 GPa, and aged them: it put a vacancy (neutral, and +2) or a proton at each O, or a hydride beside each metal atom, relaxed, undid that and relaxed again, and kept any form that was over 0.04 eV lower with no O–O or metal–metal bond. A wider search can still find lower ones. A sputtered or ALD film isn't made so, and its structure may differ.", "known_errors": "An initial-state shift can have the wrong sign beside a defect: in our first 450 or so defects, r²SCAN's hole added 0.4 to 1.0 eV at a hydroxyl, and took 0.3 to 1.0 eV from a metal with trapped electrons, 0.2 ± 0.1 from a hydride's metal and 0.1 ± 0.2 from an O beside a vacancy. Beside a charged defect that was alone, with no free carriers, the shifts would be roughly 0.2 eV higher for each positive charge and lower for each negative one, which can be 100% of them, and that isn't added. The few drawn atoms leave the zero of the shifts with a hole unsure by about 0.04 eV, or 8% of a shift of 0.5 eV. In five defects' cells, a cutoff of 600 eV or four k-points moved r²SCAN's shifts by at most 0.01 eV, or 2% of their mean size. Between gases, such shifts were within about 5% of those of PySCF with all electrons, though each metal had only two or three gases. No larger cell was tried, and no second code has repeated a film.", "lab_check": "Against hydroxyls' measured O 1s shifts in eight crystalline hydroxides and oxyhydroxides, r²SCAN's were 14% (0.16 eV) off on average, mostly too small, which passes our bar of 25%. LAK's and HSE06's were 12% off. In amorphous InGaZnO₄, ZnGa₂O₄ and ZnAl₂O₄, seven separations of O 1s from a metal's line, less the same in that metal's own oxide, were 92% (0.23 eV) off in r²SCAN, which misses that bar, though the sources themselves scatter by 0.1 to 0.3 eV. The shifts of metal–metal bonds in GaSe and InSe had the right sign and were 33% too small, but are too few for a test. No shift at a vacancy or a hydride was checked.", "series": "XPS shifts: added H atoms in amorphous In–Zn oxide (In:Zn = 1:2)", "cell": {"name": "cell 1, site 154", "atoms_with_no_defect": "In24 Zn48 O84", "side_Å": 12.46, "film's_density_g/cm³": 6.17}, "charge": "−1", "hydrogen_is": "H on metal", "atoms_within_4_Å_of_the_defect_or_described_below,_by_their_numbers_in_this_cell,_xyz_in_Å": "H 156: 0.00 0.00 0.00; Zn 45: -1.59 -0.40 -0.58; Zn 65: 0.14 0.10 1.74; Zn 38: 0.79 -1.45 -0.64; O 92: -1.02 1.18 -1.81; O 154: 1.78 0.12 -1.62; O 126: 0.52 -1.98 1.43; O 129: -0.49 2.03 1.43; O 100: -2.02 -0.72 1.39; O 113: -0.87 -2.17 -1.39; Zn 24: -0.56 2.65 -0.48; O 95: 2.37 0.25 1.52; In 4: 2.95 1.29 -0.27; O 84: 1.59 2.90 -0.05; In 14: 0.69 1.14 -3.05; O 114: 2.61 -2.18 -0.58; In 16: -1.38 -2.79 1.71; In 15: 2.62 -2.00 1.53; O 104: -3.34 -0.30 -1.44; O 137: 0.06 0.26 3.77; Zn 42: -2.33 2.27 1.95", "about_this_form": ["In r²SCAN this form's highest filled level lies over the conduction edge or within 0.3 eV of it, so in a larger cell the band may take its electrons.", "This form came from a search for H on metal, which usually isn't the lowest at this charge: in r²SCAN a hydroxyl beside a metal–metal bond is often lower."], "atoms": [{"line": "O 1s of atom 126", "is": "the most changed O within 4 Å", "neighbours_(and_how_many_O_each_metal_has)": "In at 2.09 Å (5 O), In at 2.10 Å (6 O), Zn at 2.15 Å (5 O), Zn at 2.15 Å (4 O)", "from_the_defect_Å": 2.5, "in_the_perfect_film": "Zn at 2.02 Å (5 O), Zn at 2.05 Å (4 O), In at 2.14 Å (5 O), In at 2.14 Å (6 O)", "moved_from_there_Å": 0.28, "initial-state_shift_in_r²SCAN_eV": -0.45, "of_which_the_change_from_the_perfect_film_eV": -0.6, "shift_with_the_hole_eV": {"r²SCAN": -0.49, "LAK": -0.51, "HSE06": -0.53}}, {"line": "Zn 2p of atom 45", "is": "the nearest metal to an H on metal", "neighbours": "O at 1.96, 2.04, 2.08 and 2.09 Å; H at 1.73 Å; nearest metal Zn at 2.60 Å", "from_the_defect_Å": 1.73, "in_the_perfect_film": "O at 1.95, 1.96, 1.97 and 2.00 Å; nearest metal Zn at 2.81 Å", "moved_from_there_Å": 0.15, "initial-state_shift_in_r²SCAN_eV": -0.06, "of_which_the_change_from_the_perfect_film_eV": -0.04, "shift_with_the_hole_eV": {"r²SCAN": -0.35, "LAK": -0.43, "HSE06": -0.44}}], "other_atoms_within_4_Å": {"columns": "the atom (and its neighbours), its distance from the defect in Å, its initial-state shift in r²SCAN, and the change in that from the perfect film, in eV", "rows": ["Zn 65 (5 O and 1 H, was 5 O) 1.75 -0.20 -0.17", "Zn 38 (4 O and 1 H, was 4 O) 1.77 -0.06 -0.23", "O 92 (In2Zn2) 2.39 -0.31 -0.25", "O 154 (In2Zn2) 2.41 -0.37 -0.35", "O 129 (InZn3) 2.53 -0.13 -0.22", "O 100 (InZn3) 2.55 -0.39 -0.35", "O 113 (Zn4) 2.72 -0.01 -0.39", "Zn 24 (5 O) 2.75 -0.04 -0.03", "O 95 (In2Zn2) 2.82 -0.07 -0.14", "In 4 (6 O) 3.23 -0.19 -0.06", "O 84 (In3Zn) 3.31 -0.16 -0.10", "In 14 (5 O) 3.33 -0.48 -0.18", "O 114 (InZn3) 3.45 -0.27 -0.09", "In 16 (5 O) 3.56 -0.05 -0.20", "In 15 (6 O) 3.63 -0.25 -0.20", "O 104 (InZn3) 3.65 0.13 0.04", "O 137 (Zn4) 3.78 0.46 0.02", "Zn 42 (4 O) 3.79 -0.17 -0.04"]}, "initial-state_shifts_in_r²SCAN_of_the_cell's_84_O": {"mean_change_from_the_perfect_film_of_the_11_within_4_Å_eV": -0.22, "greatest_eV": {"here": 0.6, "at_the_same_sites_in_the_perfect_film": 0.64}, "number_over_+0.8_eV": {"here": 0, "at_the_same_sites_in_the_perfect_film": 0}}, "rough_addition_to_the_shifts_beside_the_defect_if_it_were_alone,_with_no_background_or_free_carriers,_as_a_point_charge_in_the_film's_calculated_static_permittivity_eV": -0.19, "mean_seconds_for_one_hole_on_16_vCPUs,_with_the_last_two_starting_from_r²SCAN's_orbitals": {"the start in PBEsol": 220, "r²SCAN": 393, "LAK": 602, "HSE06": 2289}, "run_times": ["r²SCAN ground state, with core levels and field gradients, in VASP, 2 runs (156 to 157 atoms): 440 to 585 s each on 16 vCPUs (AMD EPYC, Intel Xeon).", "single points with a core hole in r²SCAN, then LAK, then HSE06, in VASP, 2 runs (157 atoms): 2,847 to 4,167 s each on 16 vCPUs (AMD EPYC, Intel Xeon).", "LAK ground state, with core levels and field gradients, in VASP (157 atoms): 865 s on 16 vCPUs (AMD EPYC).", "HSE06 ground state, with core levels and field gradients, in VASP (157 atoms): 2,355 s on 16 vCPUs (AMD EPYC)."]}